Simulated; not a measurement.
{"step": "Ta((CH3)3CN)(NH)* → Ta(NH)* + (CH3)3CN*", "face": "ε-TaN(10-11)", "about": "Part of a network of reactions for the thermal atomic layer deposition of TaN on itself. The slab was cut from the crystal at rev-vdW-DF2's lattice (a = 5.210, c = 2.913 Å), and is 9.2 Å thick, with its lowest 58% of atoms held and N outermost. In rev-vdW-DF2 it had the lowest surface energy of 12 endings with the film's own formula, of 4 low-index faces that aren't polar, each in its smallest cell. In rev-vdW-DF2's tests of this slab with Cl, CO and an adatom, a finer k-mesh than the energies' moved an energy of adsorption by up to 0.02 eV (0.7%), a wider cell (where the site was the same) by 0.006 eV (0.3%), and more held layers by 0.03 eV (1.1%), where the percentages are of those energies' mean size. Vibrations are taken on a rigid slab, so by the reduced mass the stretch of a bond to one of its N, other than H's, can be a quarter or more too low. The film is taken to be this form of the crystal, though it may grow in another, or be amorphous.", "method": "Plane-wave PAW DFT in our DFT code. rev-vdW-DF2 made the structures and vibrations, from starts that learned potentials proposed, and r²SCAN+rVV10, optB88-vdW and RPBE are single points on those structures. optB88-vdW is close kin to rev-vdW-DF2, so their agreement shows little, and RPBE has no dispersion, so it binds large fragments too weakly. A star marks what is adsorbed. Each fragment is alone in its cell on a clean face, where a film that grows is crowded and rough. Energies are electronic, with no zero-point energy unless they say so. The slab is Ta48N48, with its lowest 56 atoms held, in a cell of 1.12 nm² by 27.5 Å, with a dipole correction. Its k-mesh is 2×2 shifted for structures and 3×3 shifted for energies, which are extrapolated from a Gaussian smearing of 0.2 eV. Each energy had a search for lower electronic states. rev-vdW-DF2's also tested for a magnet, and the other methods have spin only where it found one. Wavenumbers are with the slab held still, so by the reduced mass the stretch of a bond to one of its atoms is too low, by up to about half where that atom is much the lighter. Reactants and products are each at their lowest found, and apart, from runs that aren't among those timed here. Atoms count as bonded within 1.22 times the sum of their covalent radii plus 0.1 Å, and hollows of different stacking aren't told apart.", "search": "The learned potential PET-MAD began 18 scans and 40 guesses with the bonds half made, and refined the lowest, which it also tried at 24 other places. Another learned potential climbed from 32 copies of the lowest tops. DFT tried 4 of the lowest paths, and a lower one may exist. Moves between sites and conformers are taken to be faster than the step. One calculator jumped between all these structures, which is the likely cause of any warning on its trajectory's energy.", "known_errors": ["Against 15 barriers of small molecules on Ru, Rh, Ir and NiAl, derived from measurements (three are those of functionals that match molecular beams, one of them RPBE), the mean absolute error was 0.41 eV (46% of the mean size) in rev-vdW-DF2, 0.50 (55%) in r²SCAN+rVV10, 0.35 (39%) in optB88-vdW and 0.16 (18%) in RPBE. On average rev-vdW-DF2 put the 7 from the gas 0.56 eV (77%) too low, the 5 splittings on the surface 0.29 eV (31%) too low and the 3 recombinations 0.28 eV (22%) too high. In rev-vdW-DF2, 29 differences between them of over 0.2 eV (0.87 on average) were 58% off, and 86% had the right sign. So rev-vdW-DF2 missed our pass mark (0.2 eV and 25%, with differences under 50% off and 85% right in sign). RPBE met it. Trends between faces are barely tested. No measured case had a halogen, a precursor or a large ligand, or was on Mo or a silicide.", "In all 26 whole reactions that were checked against tabulated enthalpies (of metal halides, carbonyls and RuO₄), all four methods put the way from the gaseous precursor to the film too far uphill, by a mean 1.6 to 1.9 eV a molecule (47% to 57% of the mean size). Their spread doesn't show this error, and how it's shared among the steps is unknown.", "A random 162 steps were searched again on PET-MAD alone, about three times as hard and from another seed. In rev-vdW-DF2 its top was over 0.1 eV lower (about 14% of a typical barrier) in 24, and that much higher in 11. Only 10 of the lower ones were converged saddles that lead to the products, and those were at most 0.5 eV lower.", "As a test of the program alone, VASP made r²SCAN+rVV10 single points on the same structures for 1099 steps of smaller fragments without spin. Its barriers differed from our DFT code's by a mean 0.004 eV (0.6% of their mean size), and by at most 0.03."], "outcome": "The top is a saddle that was converged on DFT's forces, with a negative curvature along its mode. DFT relaxations from its two sides gave the structures before and after it. Those could stop at 0.05 eV/Å, so either may be a shelf and no true minimum.", "top_above_the_reactants_eV": {"rev-vdW-DF2": 1.29, "r²SCAN+rVV10": 1.33, "optB88-vdW": 1.35, "RPBE": 1.48, "range": "0.19 eV, 14% of their mean size (0.06 eV without RPBE)"}, "reaction_energy_eV": {"rev-vdW-DF2": -0.08, "r²SCAN+rVV10": -0.05, "optB88-vdW": -0.1, "RPBE": 0.21, "range": "0.31 eV, 282% of their mean size (0.05 eV without RPBE)", "signs": "differ, but only by RPBE's"}, "rates": {"about": "By transition-state theory, at kT/h over the highest in free energy of the top and the two sides, with no tunnelling, diffusion or count of equivalent paths. Where two fragments meet, a constant is per site, and is to be multiplied by both coverages. The adsorbate's atoms vibrate harmonically on a rigid slab, with imaginary modes and those under 50 cm⁻¹ raised to that, which understates the entropy of what is loosely bound.", "°C": [200, 300, 400], "forward": {"rev-vdW-DF2_zero_point_change_to_the_top_eV": -0.02, "rev-vdW-DF2_prefactor_over_the_top_at_300_°C_per_s": "1.2e+12", "log10_rate_constant_per_s": {"rev-vdW-DF2": [-1.4, 1.0, 2.7], "r²SCAN+rVV10": [-1.8, 0.6, 2.3], "optB88-vdW": [-2.0, 0.5, 2.2], "RPBE": [-3.4, -0.7, 1.2], "range": [2.0, 1.7, 1.5], "range_without_RPBE": [0.6, 0.5, 0.5]}}, "backward": {"rev-vdW-DF2_zero_point_change_to_the_top_eV": -0.01, "rev-vdW-DF2_prefactor_over_the_top_at_300_°C_per_s": "1.6e+12", "log10_rate_constant_per_s": {"rev-vdW-DF2": [-2.2, 0.3, 2.1], "r²SCAN+rVV10": [-2.3, 0.2, 2.0], "optB88-vdW": [-3.1, -0.4, 1.5], "RPBE": [-1.2, 1.1, 2.8], "range": [1.9, 1.5, 1.3], "range_without_RPBE": [0.9, 0.7, 0.6]}}}, "in_rev-vdW-DF2": {"apart": {"Ta((CH3)3CN)(NH)*": "Ta to 1 N and 4 Ta; N to 1 Ta (×2)", "Ta(NH)*": "Ta to 1 N and 4 Ta; N to 2 Ta", "(CH3)3CN*": "N to 3 Ta"}, "along_the_path": {"before": {"eV_against_the_top_on_the_structures_mesh": -0.98, "parting_Ta1–N15_Å": 1.96, "bonded": "Ta to 2 N and 4 Ta; N to 1 Ta; N to 2 Ta"}, "top": {"eV_against_the_top_on_the_structures_mesh": 0.0, "parting_Ta1–N15_Å": 3.05, "bonded": "Ta to 2 N and 4 Ta; C to 1 Ta; H to 1 Ta; N to 1 Ta (×2)"}, "after": {"eV_against_the_top_on_the_structures_mesh": -0.93, "parting_Ta1–N15_Å": 4.28, "bonded": "Ta to 2 N and 4 Ta; N to 2 Ta; N to 1 Ta"}}, "at_the_top": {"bonds_to_the_slab_Å": {"Ta1–N(s)": [1.98, 2.0], "Ta1–Ta(s)": [2.83, 2.88, 3.08, 3.22], "C7–Ta(s)": [2.74], "H10–Ta(s)": [2.26], "N15–Ta(s)": [1.87], "N16–Ta(s)": [2.09]}, "own_bonds_Å": {"C2–C6": 1.54, "C6–C7": 1.54, "C6–C11": 1.54, "C6–N15": 1.45, "Ta1–N16": 1.96}, "bader_charge_e": -0.26, "bader_charges_e": {"Ta1": 1.61, "C2": 0.02, "C6": 0.4, "C7": -0.06, "C11": 0.01, "N15": -1.22, "N16": -1.38}, "work_function_eV": {"clean": 4.28, "with_it": 3.46}, "d_band_centre_of_the_bonded_atoms_when_clean_eV": 0.92, "largest_move_of_a_slab_atom_Å": 0.29, "wavenumbers_cm-1": "47 62 77 104 141 157 181 193 196 242 264 300 336 362 402 414 453 483 493 548 609 677 781 872 902 942 987 1011 1050 1171 1188 1202 1274 1337 1358 1413 1427 1432 1443 1457 1502 2742 2882 2925 2935 2990 2992 3004 3015 3017 3353", "structure_Å": "Ta1 0.00 0.00 0.94; C2 0.10 3.55 3.16; H3 -0.63 4.15 2.60; H4 -0.35 2.55 3.33; H5 0.29 4.01 4.14; C6 1.40 3.41 2.36; C7 2.00 4.80 2.10; H8 1.27 5.43 1.56; H9 2.26 5.35 3.02; H10 2.97 4.66 1.57; C11 2.43 2.58 3.14; H12 1.99 1.65 3.50; H13 2.77 3.15 4.03; H14 3.30 2.35 2.51; N15 1.10 2.84 1.05; N16 1.85 -0.33 1.51; H17 2.37 0.07 2.30; Ta(s) -1.72 0.20 -1.29; Ta(s) 0.25 2.81 -0.61; Ta(s) 0.21 -2.47 -0.89; N(s) 0.38 0.73 -0.85; Ta(s) 2.52 -0.01 -0.44; N(s) -1.26 -1.38 0.22; Ta(s) 2.50 5.32 -0.54"}}, "doubts": ["Some of these results are doubtful; see the notes after them."], "notes_on_the_results": {"doubts": ["On a rigid slab the saddle has no imaginary mode, so its lowest one is left out of the rates."]}, "run_times": ["a search for a fragment's poses with the learned potential PET-MAD (113 atoms): 1,247 s on 16 vCPUs (AMD EPYC).", "a search for a step's saddles with the learned potential PET-MAD (113 atoms): 3,027 s on 16 vCPUs (AMD EPYC).", "rev-vdW-DF2 search for a saddle and its ends in our DFT code, with the learned potential PET-MAD choosing the steps, 2 runs (113 atoms): 1,576 to 5,750 s each on 16 vCPUs (AMD EPYC, Intel Xeon).", "rev-vdW-DF2 relaxation of a slab in our DFT code (96 atoms): 72 s on 16 vCPUs (AMD EPYC).", "rev-vdW-DF2 single point on a slab in our DFT code, with a search for lower electronic states, 3 runs (96 to 113 atoms): 88 to 911 s each on 16 vCPUs (AMD EPYC, Intel Xeon).", "r²SCAN+rVV10 single point on a slab in our DFT code, with a search for lower electronic states, 2 runs (96 to 113 atoms): 280 to 410 s each on 16 vCPUs (AMD EPYC, Intel Xeon).", "optB88-vdW single point on a slab in our DFT code, with a search for lower electronic states, 2 runs (96 to 113 atoms): 127 to 390 s each on 16 vCPUs (Intel Xeon).", "RPBE single point on a slab in our DFT code, with a search for lower electronic states, 2 runs (96 to 113 atoms): 103 to 127 s each on 16 vCPUs (Intel Xeon).", "searches for saddles and their ends with a learned potential, and not DFT (113 atoms): 23 s on one shared H100.", "rev-vdW-DF2 force constants of an adsorbate by finite differences in our DFT code, 3 runs (113 atoms): 768 to 1,260 s each on 16 vCPUs (AMD EPYC)."]}